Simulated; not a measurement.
{"formula": "NbP4O12", "space_group": "C2/c", "property": "Bader charges", "method": {"name": "r²SCAN, with Bader's analysis of the density", "program": "our DFT code", "known_error": "In our tests on over 100 crystals, our DFT code's and VASP's mean charges of an element differed by 0.01 e in the median, and by about 0.3 e at most, in perchlorates, where our DFT code's match a calculation with all the electrons."}, "notes": ["Sites are numbered by element in the order of the structure's list, and are given only where an element's atoms differ by 0.05 e or more.", "A Bader charge is not an oxidation state: in a salt it's usually smaller, and in an alloy it also counts how the atoms share the space.", "Our own script averages the atoms' charges, and gives any maximum of the density on a bond between two like atoms of a non-metal or metalloid to those atoms.", "The remaining notes are on the crystal's structure and ground state.", "r²SCAN can choose the wrong magnetic order, or give one to a crystal that really has none."], "caution": "The crystal's structure or ground state is in some doubt; see the notes after the results.", "values": {"mean_charges_e": {"Nb": 2.69, "P": 3.89, "O": -1.52}, "charges_of_unlike_sites_e": {"O1": -1.48, "O2": -1.51, "O3": -1.6, "O4": -1.6, "O5": -1.44, "O6": -1.49}, "mean_basin_volumes_Å3": {"Nb": 10.5, "P": 2.9, "O": 16.3}}, "structure": {"cell": {"a": 12.142, "b": 8.369, "c": 10.355, "beta": 121.42}, "sites": [["Nb", "4e", 0, 0.0547, 0.25], ["P", "8f", -0.0004, 0.2638, 0.9729], ["P", "8f", 0.2009, 0.4844, 0.1871], ["O", "8f", 0.0249, 0.2327, 0.4017], ["O", "8f", 0.0281, 0.1245, 0.9058], ["O", "8f", 0.1177, 0.3847, 0.0329], ["O", "8f", 0.1133, 0.3615, 0.6603], ["O", "8f", 0.1856, 0.0431, 0.3251], ["O", "8f", 0.2293, 0.4024, 0.3247]], "relaxed_in": "r²SCAN", "starting_structure": "a calculated one from the Alexandria database"}, "ground_state": {"method": "r²SCAN", "program": "our DFT code", "energy_above_hull_meV_per_atom": 16, "magnetic_order": "antiferromagnetic", "kind_of_order_is_decided_in_this_method": false}, "notes_on_the_results": {"notes": ["The basins leave out 3% of the cell, where the density is under 0.001 electrons per bohr³.", "The remaining notes are on the crystal's structure and ground state.", "Learned potentials relaxed some other structures of this formula and put them higher, and DFT didn't calculate them, so one may still be lower.", "The magnetic order is undecided, since the lowest states are too close to rank with confidence.", "The gap depends on the order: in r²SCAN and on the same k-points, another state, with a net moment of 1.0 μB per formula unit, has a gap that is 0.20 eV narrower.", "Without a U, the gap in r²SCAN of a compound with moments on an open d shell can be several times too narrow."]}, "run_times": {"this_property": ["Our DFT code, r²SCAN single point with Bader charges (34 atoms, 100 k-points, spin-polarised): 1.7 min on 16 vCPUs (AMD EPYC)."]}}